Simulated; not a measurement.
{"formula": "Rh3PtGe2", "space_group": "Pmc2_1", "property": "relaxed structure and formation energy", "method": {"name": "r²SCAN", "program": "our DFT code", "known_error": "On alloys and other crystals with few anions or none in our tests, it missed measured formation enthalpies by 0.05 eV per atom and volumes by 1.5% on average. Its competing phases and elements may have used any of our builds. Put on one zero, their energies agreed within 0.13 meV per atom in nine of ten, but about one magnetic run in fifty ended in another state."}, "notes": ["A learned potential took the relaxation's first steps, and DFT finished it. No distortion of lower symmetry was looked for, except any that an order of spins or orbitals brings, so the crystal may be unstable against one.", "The values with spin–orbit coupling rest on a further run, with no atom moved. All the others leave it out. In our tests on six compounds, our DFT code and VASP differed by 0.01 eV per atom on average in the coupling's effect on the formation energy.", "The hull is built from a list of measured and predicted phases of these elements, in the same method. Most of those were relaxed by a learned potential and then loosely by DFT, which in a few left the potential's cell as it was.", "In our tests the cohesive energies of 22 transition metals missed by 0.4 eV per atom on average, and a compound carries its elements' errors in proportion.", "The states at the Fermi level are averaged over about 0.1 eV.", "A label such as Rh1 counts that element's sites, in the structure's order.", "The formation energy is relative to fcc Rh, fcc Pt and diamond Ge.", "Our list of phases has no other structure of this formula, so none was compared."], "structure": {"cell": {"a": 4.043, "b": 7.604, "c": 5.559}, "sites": [["Rh", "2a", 0, 0.0483, 0], ["Rh", "2a", 0, 0.3242, 0.3692], ["Rh", "2b", 0.5, 0.1799, 0.6883], ["Pt", "2b", 0.5, 0.4466, 0.0591], ["Ge", "2a", 0, 0.3469, 0.8101], ["Ge", "2b", 0.5, 0.1389, 0.2536]], "relaxed_in": "r²SCAN", "before_relaxation": {"source": "a calculated one from the Alexandria database", "space_group": "Pmc2_1", "cell": {"a": 4.094, "b": 7.696, "c": 5.574}, "sites": [["Rh", "2a", 0, 0.0472, 0], ["Rh", "2a", 0, 0.3247, 0.3658], ["Rh", "2b", 0.5, 0.18, 0.6883], ["Pt", "2b", 0.5, 0.449, 0.0567], ["Ge", "2a", 0, 0.3461, 0.8114], ["Ge", "2b", 0.5, 0.1396, 0.2494]]}}, "values": {"formation_energy_eV_per_atom": -0.449, "energy_above_hull_meV_per_atom": 39, "cohesive_energy_eV_per_atom": 5.41, "band_gap_eV": 0.0, "states_at_fermi_level_per_eV_per_atom": 0.68, "unenhanced_sommerfeld_coefficient_mJ_per_K2_per_mol_of_atoms": 1.6, "density_g_per_cm3": 12.61, "volume_Å3_per_atom": 14.24, "magnetic_order": "none", "formation_energy_with_spin_orbit_eV_per_atom": -0.437, "band_gap_with_spin_orbit_eV": 0.0, "states_at_fermi_level_with_spin_orbit_per_eV_per_atom": 0.65, "dimensions_of_bonding": 3, "is_polar": true, "nearest_neighbours_Å": {"Rh–Ge": 2.44, "Pt–Ge": 2.56}, "neighbours": {"Rh1": "5 Ge (1 at 2.50, 2 at 2.56 and 2 at 2.83 Å) and 8 Rh at 2.84 to 2.93 Å", "Rh2": "5 Ge (4 at 2.46 to 2.55 and 1 at 3.11 Å), 4 Pt (2 at 2.81 and 2 at 2.87 Å) and 4 Rh (2 at 2.90, 1 at 2.92 and 1 at 2.93 Å)", "Rh3": "5 Ge (4 at 2.44 to 2.48 and 1 at 3.16 Å), 6 Rh (2 at 2.84, 2 at 2.86 and 2 at 2.90 Å) and 2 Pt at 2.89 and 2.93 Å", "Pt": "5 Ge (2 at 2.56, 1 at 2.58 and 2 at 2.92 Å), 6 Rh at 2.81 to 2.93 Å and 2 Pt at 2.90 Å", "Ge1": "6 Rh (5 at 2.46 to 2.52 and 1 at 3.11 Å) and 4 Pt (2 at 2.56 and 2 at 2.92 Å)", "Ge2": "9 Rh at 2.44 to 3.16 Å and 1 Pt at 2.58 Å"}, "shortest_distances_of_other_pairs_Å": {"Ge–Ge": 3.49}, "lowest_mixture_of_other_formulas": [{"formula": "Rh2Ge", "space_group": "Pnma", "share_of_atoms": 0.5, "formation_energy_eV_per_atom": -0.468, "structure_is_from": "the Materials Project"}, {"formula": "RhPtGe", "space_group": "F-43m", "share_of_atoms": 0.5, "formation_energy_eV_per_atom": -0.507, "structure_is_from": "OQMD"}], "energy_above_that_mixture_meV_per_atom": 39}, "notes_on_the_results": {"notes": ["The relaxed crystal is itself among the listed phases, one from Alexandria.", "No lower state came from starting with parallel or opposed spins."]}, "run_times": {"relaxation_and_ground_state": ["The learned potential PET-MAD, first guess at the structure, which DFT may not use (12 atoms): 16 s on 4 vCPUs (AMD EPYC).", "Our DFT code, r²SCAN single point, 8 runs (12 atoms): from 14 s (200 k-points, light settings) to 46 s (200 k-points, spin-polarised, light settings) on 4 vCPUs (AMD EPYC), summing to 4.7 min.", "Our DFT code, r²SCAN single point, 5 runs (12 atoms): from 13 s to 17 s (both of those: 200 k-points, spin-polarised, light settings) on 16 vCPUs (AMD EPYC), summing to 76 s.", "Our DFT code, r²SCAN relaxation (12 atoms, 210 k-points, 6 steps): 18 s on 16 vCPUs (AMD EPYC).", "Our DFT code, r²SCAN single point with band energies (12 atoms, 280 k-points, bands at 250 k-points): 24 s on 16 vCPUs (AMD EPYC).", "Our DFT code, r²SCAN single point with density of states (12 atoms, 108 k-points, 864-point k-mesh for the density of states): 15 s on 16 vCPUs (AMD EPYC).", "Our DFT code, r²SCAN+SOC single point with density of states (12 atoms, 108 k-points, 864-point k-mesh for the density of states): 48 s on 16 vCPUs (AMD EPYC).", "Together these used 68 vCPU-minutes."]}}